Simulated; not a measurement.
{"formula": "Pb13O10Br6", "space_group": "C2/c", "property": "relaxed structure and formation energy", "method": {"name": "r²SCAN", "program": "dft", "known_error": "On oxides and halides in our tests, it missed measured formation enthalpies by 0.07 eV per atom and volumes by 1% on average. Its competing phases and elements may have used any of our builds. Put on one zero, their energies agreed within 0.13 meV per atom in nine of ten, but about one magnetic run in fifty ended in another state."}, "notes": ["A learned potential took the relaxation's first steps, and DFT finished it. No distortion of lower symmetry was looked for, except any that an order of spins or orbitals brings, so the crystal may be unstable against one.", "The values with spin–orbit coupling rest on a further run, with no atom moved. All the others leave it out. In our tests on four compounds of Pb, formation energies lay 0.12 eV per atom below measured enthalpies on average without the coupling, and 0.03 below with it.", "The hull is built from a list of measured and predicted phases of these elements, in the same method. Most of those were relaxed by a learned potential and then loosely by DFT, which in a few left the potential's cell as it was.", "Without spin–orbit coupling, which lowers free atoms of Tl, Pb, Bi and Po, the cohesive energy is too high.", "A label such as Pb1 counts that element's sites, in the structure's order.", "The formation energy is relative to fcc Pb, O₂ molecules and solid Br₂.", "Our list of phases has no other structure of this formula, so none was compared.", "The gap in r²SCAN is typically 20 to 30% too narrow, by our tests.", "With spin–orbit coupling a gap in r²SCAN is usually too narrow, so it needn't be nearer the real one than the gap without."], "caution": "Some of these results are doubtful; see the notes after them.", "values": {"formation_energy_eV_per_atom": -1.257, "energy_above_hull_meV_per_atom": 0, "cohesive_energy_eV_per_atom": 3.78, "band_gap_eV": 2.45, "gap_is_direct": true, "least_direct_gap_eV": 2.45, "density_g_per_cm3": 7.66, "volume_Å3_per_atom": 24.92, "magnetic_order": "none", "formation_energy_with_spin_orbit_eV_per_atom": -1.14, "band_gap_with_spin_orbit_eV": 2.34, "least_direct_gap_with_spin_orbit_eV": 2.34, "dimensions_of_bonding": 3, "is_polar": false, "nearest_neighbours_Å": {"Pb–O": 2.19, "Pb–Br": 2.99}, "neighbours": {"Pb1 and Pb4": "2 O at 2.19 to 2.25 Å (90 to 91° apart) and 2 Br at 2.99 to 3.34 Å [PbO₂Br₂, all to one side, with angles of 76 to 166°; more Br from 3.63 Å]", "Pb2": "4 O at 2.36 to 2.44 Å and 2 Br at 3.57 and 3.61 Å [1 more Br at 3.83 Å]", "Pb3": "3 O (1 at 2.21, 1 at 2.33 and 1 at 2.36 Å) and 3 Br (1 at 3.36, 1 at 3.47 and 1 at 3.58 Å)", "Pb5": "4 O (3 at 2.30 to 2.37 and 1 at 2.91 Å) and 2 Br at 3.42 and 3.50 Å [1 more Br at 3.84 Å]", "Pb6": "2 O at 2.20 and 2.28 Å (83° apart) and 4 Br (2 at 3.10, 1 at 3.46 and 1 at 3.53 Å)", "Pb7": "4 O at 2.33 to 2.54 Å, 3 Br (1 at 3.47, 1 at 3.57 and 1 at 3.69 Å) and 2 Pb at 3.64 and 3.65 Å [1 more Br at 4.40 Å]", "O1, O3, O4 and O5": "4 Pb at 2.19 to 2.54 Å", "O2": "4 Pb (3 at 2.23 to 2.36 and 1 at 2.91 Å)", "Br1": "5 Pb (1 at 2.99 and 4 at 3.46 to 3.63 Å)", "Br2": "8 Pb at 3.10 to 3.69 Å", "Br3": "5 Pb at 3.10 to 3.58 Å"}, "lowest_mixture_of_other_formulas": [{"formula": "Pb3O2Br2", "space_group": "Pnma", "share_of_atoms": 0.724, "formation_energy_eV_per_atom": -1.254, "structure_is_from": "the Materials Project"}, {"formula": "PbO", "space_group": "P4/nmm", "share_of_atoms": 0.276, "formation_energy_eV_per_atom": -1.248, "structure_is_from": "the Materials Project"}], "energy_above_that_mixture_meV_per_atom": -5}, "structure": {"cell": {"a": 16.525, "b": 7.302, "c": 24.211, "beta": 98.33}, "sites": [["Pb", "4e", 0, 0.2181, 0.25], ["Pb", "8f", 0.0474, 0.2388, 0.0114], ["Pb", "8f", 0.0824, 0.0718, 0.6314], ["Pb", "8f", 0.1051, 0.2173, 0.7934], ["Pb", "8f", 0.1356, 0.0752, 0.4185], ["Pb", "8f", 0.1763, 0.4308, 0.1493], ["Pb", "8f", 0.2337, 0.3956, 0.9384], ["O", "8f", 0.0096, 0.0093, 0.9419], ["O", "8f", 0.0234, 0.003, 0.3169], ["O", "8f", 0.1409, 0.1883, 0.0977], ["O", "8f", 0.172, 0.1554, 0.9817], ["O", "8f", 0.1952, 0.1484, 0.8656], ["Br", "8f", 0.0308, 0.4725, 0.8686], ["Br", "8f", 0.161, 0.3417, 0.5401], ["Br", "8f", 0.1861, 0.1661, 0.2503]], "relaxed_in": "r²SCAN", "before_relaxation": {"source": "a calculated one from the Materials Project", "space_group": "C2/c", "cell": {"a": 16.545, "b": 7.286, "c": 24.184, "beta": 98.53}, "sites": [["Pb", "4e", 0, 0.2226, 0.25], ["Pb", "8f", 0.0474, 0.2397, 0.0112], ["Pb", "8f", 0.0832, 0.0708, 0.632], ["Pb", "8f", 0.1047, 0.2152, 0.7927], ["Pb", "8f", 0.135, 0.0766, 0.4182], ["Pb", "8f", 0.1766, 0.4334, 0.1496], ["Pb", "8f", 0.2335, 0.3957, 0.9381], ["O", "8f", 0.0092, 0.0091, 0.9417], ["O", "8f", 0.0232, 0.0053, 0.317], ["O", "8f", 0.1412, 0.1894, 0.098], ["O", "8f", 0.1718, 0.1554, 0.9817], ["O", "8f", 0.1951, 0.148, 0.8654], ["Br", "8f", 0.0305, 0.4714, 0.8678], ["Br", "8f", 0.1611, 0.3394, 0.54], ["Br", "8f", 0.1865, 0.1737, 0.252]]}}, "notes_on_the_results": {"notes": ["Through its 2 to 4 O and 2 to 4 Br, each Pb shares a face with 0 to 1 Pb, edges with 4 to 9 Pb, and corners with 3 to 12 Pb.", "The relaxed crystal is itself among the listed phases, one from the Materials Project, and the Materials Project or the COD lists a sample in its space group.", "No moments survive from a start with parallel spins.", "The band gap is direct, at Γ. The valence bands are as high at a point near k = (0.46, 0, 0), to within 0.01 eV. Here k is in the reciprocal axes of the conventional cell.", "Its band edges weren't searched for again with spin–orbit coupling, so its gap with that may be too wide."]}, "run_times": {"relaxation_and_ground_state": ["The learned potential PET-MAD, first guess at the structure, which DFT may not use (58 atoms): 14 s on 4 vCPUs (Intel Xeon).", "r²SCAN single point, 3 runs (58 atoms): from 29 s (12 k-points, spin-polarised) to 30 s (30 k-points) on 16 vCPUs (Intel Xeon), summing to 88 s.", "r²SCAN relaxation (58 atoms, 12 k-points, 5 steps): 40 s on 16 vCPUs (Intel Xeon).", "r²SCAN single point with band energies, 2 runs (58 atoms, 12 k-points): 24 s (bands at 16 k-points) and 36 s (bands at 33 k-points) on 16 vCPUs (AMD EPYC).", "r²SCAN+SOC single point with band energies (58 atoms, 9 k-points, bands at 9 k-points): 86 s on 16 vCPUs (Intel Xeon).", "Together these used 74 vCPU-minutes."]}}